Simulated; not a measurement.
{"formula": "InPO3", "space_group": "P-42_1c", "property": "effective masses", "method": {"name": "r²SCAN+rVV10 without spin–orbit coupling or phonons, as the bare bands' conductivity masses, averaged over each edge's carriers at 300 K", "program": "The DFT code and BoltzTraP2 26.3.1", "known_error": "In our tests against HSE06 with spin–orbit coupling, r²SCAN's mean masses were 8% off for the electrons of 12 semiconductors and 13% off for the holes of nine, which were mostly too light."}, "notes": ["A carrier's mass is the harmonic mean over directions.", "The distance to the next band is the least at one k-point, among the states within 0.1 eV of the edge.", "Spin–orbit coupling on its heavy atoms can change the masses markedly.", "Coordinates of k are in the reciprocal axes of the conventional cell.", "The remaining notes are on the crystal's structure and ground state.", "The gap of an oxide of Zn, Cd, In or tetravalent Sn in r²SCAN+rVV10 is often half the real one."], "caution": "The crystal's structure or ground state is in some doubt; see the notes after the results.", "values": {"electron_mass_mₑ": 0.73, "electron_masses_by_direction_mₑ": {"in the ab plane": 0.9, "along c": 0.53}, "electron_density_of_states_mass_mₑ": 1.6, "effective_density_of_conduction_states_at_300_K_per_cm3": 5.2e+19, "conduction_bottom_at": "near k = (0.15, 0.15, 0.05)", "distance_to_the_next_conduction_band_eV": 0.18, "hole_mass_mₑ": 1.2, "hole_masses_by_direction_mₑ": {"in the ab plane": 0.89, "along c": 5.2}, "hole_density_of_states_mass_mₑ": 1.4, "effective_density_of_valence_states_at_300_K_per_cm3": 4e+19, "valence_top_at": "Γ", "distance_to_the_next_valence_band_eV": 0.0}, "structure": {"cell": {"a": 7.487, "c": 11.159}, "sites": [["In", "4c", 0, 0, 0.1682], ["In", "4d", 0, 0.5, 0.2115], ["P", "8e", 0.1529, 0.2223, 0.4709], ["O", "8e", 0.0563, 0.8059, 0.4417], ["O", "8e", 0.1128, 0.3181, 0.0435], ["O", "8e", 0.2007, 0.7539, 0.6463]], "relaxed_in": "r²SCAN+rVV10", "starting_structure": "a calculated one from the Alexandria database"}, "ground_state": {"method": "r²SCAN+rVV10", "program": "dft", "energy_above_hull_meV_per_atom": 182, "magnetic_order": "none"}, "notes_on_the_results": {"notes": ["The remaining notes are on the crystal's structure and ground state.", "The crystal's strongest bonds, judged by their lengths, formed layers before its relaxation, and now form a three-dimensional network."]}, "run_times": {"this_property": ["r²SCAN+rVV10 single point with band energies, 6 runs (40 atoms, 18 k-points): from 7 s (bands at 3 k-points) to 3.0 min (bands at 320 k-points) on 16 vCPUs, summing to 10 min.", "r²SCAN+rVV10 single point with band energies (40 atoms, 18 k-points, bands at 1 k-point): 36 s on 4 vCPUs (Intel Xeon).", "BoltzTraP2, band interpolation and Boltzmann transport (40 atoms, 7 bands, 315 irreducible k-points): 5 s on 4 vCPUs (AMD EPYC).", "Together these used 2.7 vCPU-hours."]}}